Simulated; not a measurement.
{"formula": "CaPdAl5", "space_group": "P4/mmm", "property": "optical response and colour of a metal", "method": {"name": "r²SCAN", "program": "dft", "known_error": "In our tests on 21 metals, its reflectance near 633 nm missed the measured one by 4 percentage points in the median, but by 19 to 28 in copper, TiN and AuAl₂, and in an earlier test by 38 in VN."}, "notes": ["The spectrum is that of independent particles, without local fields or spin–orbit coupling. The free electrons' damping isn't calculated, but taken as 0.1 eV. The transitions between bands are smeared by 0.1 eV, and their lifetimes, which would smooth peaks and dips, are left out.", "A reflectance is a flat surface's at normal incidence, and the colour is that of its mirror reflection in daylight. They and ε are means over polarisations. The film is free-standing and has that mean ε, and the sunlight is AM1.5G. The sphere is far smaller than the wavelength, and a value for a range is a mean over photon energy. The dip is the lowest clear local minimum from 390 to 750 nm, and its place is only rough.", "The lowest plasmon is taken as the first energy at which ε₁ rises through zero with an ε₂ under 2, or under 5 if that zero is sharp. The strongest peak of energy loss can lie far higher. Over 8 eV ε₁ often grazes zero, so the plasmon can be many eV wide, and another zero could have counted. Its energy hasn't been tested against measurement."], "values": {"unscreened_plasma_energy_of_free_electrons_eV": 5.25, "least_unscreened_plasma_energy_over_polarisations_eV": 4.08, "polarisation_of_plasmon_and_onset": "across c", "lowest_plasmon_eV": 14.96, "interband_onset_eV": null, "reflectance_percent": {"450 nm": 57, "550 nm": 63, "633 nm": 63, "650 nm": 61}, "permittivity_at_633_nm": {"ε1": -3.0, "ε2": 33}, "dip_in_reflectance": {"wavelength_nm": 430, "reflectance_percent": 55}, "interband_ε2": {"0.5 eV": 28, "0.75 eV": 26, "1 eV": 19, "1.25 eV": 25, "1.5 eV": 29, "2 eV": 32, "3 eV": 16, "5 eV": 6.7}, "plasmonic_quality_−ε1/ε2_at_633_nm": 0.09, "colour_CIELAB": {"L*": 84, "a*": -2, "b*": 5, "C*": 6}, "sunlight_absorbed_by_an_opaque_piece_percent": 38, "daylight_through_a_10_nm_film_percent": 17, "width_of_hyperbolic_range_eV": 0.0, "absorption_of_a_small_sphere_in_water_um2_per_um3": {"400 to 700 nm": 13, "700 to 1350 nm": 4.9}, "mean_interband_ε2_from_800_to_2500_nm": 25}, "structure": {"cell": {"a": 4.324, "c": 6.868}, "sites": [["Ca", "1a", 0, 0, 0], ["Pd", "1b", 0, 0, 0.5], ["Al", "1c", 0.5, 0.5, 0], ["Al", "4i", 0, 0.5, 0.2988]], "relaxed_in": "r²SCAN", "starting_structure": "a calculated one from the Alexandria database"}, "ground_state": {"method": "r²SCAN", "program": "dft", "energy_above_hull_meV_per_atom": 93, "magnetic_order": "none"}, "notes_on_the_results": {"notes": ["The free electrons' plasma energy is 5.25 eV (5.7 across c and 4.1 along c). The plasmon is given for light polarised across c, where the crystal conducts best. That polarisation's ε₁ first rises through zero at 1.63 eV, but with an ε₂ of 22 that is too damped to count as a plasmon. The lowest zero that is sharp, or has little loss, is the plasmon at 14.96 eV.", "Up to 8 eV, the mean ε₂ of the transitions between bands has a local peak of 32 at 1.9 eV. For light polarised across c, the ε₂ of the transitions between bands is already over 1 at 0.3 eV, the lowest energy that is looked at, so no onset is given. A clear window, in which it stays under 1 just above the plasmon, is looked for only where the plasmon lies under 5 eV.", "At 633 nm, by axis, ε is 2.1 + 31i across c and −13 + 38i along c. Depending on the polarisation, it reflects 59% across c and 70% along c, a contrast of 10 points by the unrounded values.", "The absorption of a small sphere of it in water has no strong, clear peak between 0.5 and 5 eV, but rises to 75 μm² per μm³ by 5 eV. The sphere's plasmon needs ε₁ near −3.5 and a small ε₂.", "From 0.75 eV to 1.63 eV, ε₁ is negative for one polarisation and positive for another, and that is the widest of several such stretches. But to count as hyperbolic it has to be larger in size than ε₂ in both, and no such range is 0.05 eV wide. Within that stretch it comes nearest at 1.00 eV, where ε is −13 + 21i across c and 16 + 24i along c."]}, "run_times": {"this_property": ["r²SCAN single point with independent-particle optics (7 atoms, 490 k-points, 245-point k-mesh for the optics, 71 bands, k·p interpolation between the k-points): 34 s on 4 vCPUs (AMD EPYC)."]}}